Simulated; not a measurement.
{"formula": "Y2RhPd3Ga4", "space_group": "P-4m2", "property": "electric field gradients and quadrupole couplings", "method": {"name": "r²SCAN", "program": "our DFT code", "known_error": "In our tests on 74 crystals, 83 quadrupole couplings of various elements lay typically 10% from the measured ones, and within 25% four times in five, though small ones can be far off."}, "notes": ["The gradients are for atoms at rest. Vzz is the tensor's principal value of largest size. A coupling is the size of eQVzz/h, for the isotope's tabulated quadrupole moment Q (Stone, IAEA, INDC(NDS)-0833, 2021). A site's number counts its element's sites in the structure's order."], "caution": "Some of these results are doubtful; see the notes after them.", "structure": {"cell": {"a": 4.178, "c": 10.373}, "sites": [["Y", "2g", 0, 0.5, 0.2471], ["Rh", "1a", 0, 0, 0], ["Pd", "1b", 0.5, 0.5, 0], ["Pd", "2g", 0, 0.5, 0.6362], ["Ga", "1c", 0.5, 0.5, 0.5], ["Ga", "1d", 0, 0, 0.5], ["Ga", "2g", 0, 0.5, 0.8716]], "relaxed_in": "r²SCAN", "starting_structure": "a calculated one from the Alexandria database"}, "values": {"sites": {"Y": {"Vzz_1e21_V_per_m2": 2.24, "asymmetry": 0.34}, "Rh": {"Vzz_1e21_V_per_m2": 1.7, "asymmetry": 0.0}, "Pd1": {"Vzz_1e21_V_per_m2": 5.2, "asymmetry": 0.0, "isotope": "105Pd", "quadrupole_coupling_size_MHz": 83.0, "highest_NQR_line_MHz": 24.9}, "Pd2": {"Vzz_1e21_V_per_m2": null}, "Ga1": {"Vzz_1e21_V_per_m2": -3.15, "asymmetry": 0.0, "Vzz_axis": "along c", "isotope": "69Ga", "quadrupole_coupling_size_MHz": 13.0, "highest_NQR_line_MHz": 6.5}, "Ga2": {"Vzz_1e21_V_per_m2": -3.37, "asymmetry": 0.0, "Vzz_axis": "along c", "isotope": "69Ga", "quadrupole_coupling_size_MHz": 14.0, "highest_NQR_line_MHz": 6.98}, "Ga3": {"Vzz_1e21_V_per_m2": -2.98, "asymmetry": 0.95, "Vzz_axis": "along c (towards a neighbouring Pd)", "isotope": "69Ga", "quadrupole_coupling_size_MHz": 12.3, "highest_NQR_line_MHz": 7.04}}}, "ground_state": {"method": "r²SCAN", "program": "our DFT code", "energy_above_hull_meV_per_atom": 19, "magnetic_order": "none"}, "notes_on_the_results": {"notes": ["In 10²¹ V/m², Vzz comes out as +0.31 (asymmetry 0.79) at Pd2. That isn't given as a value, since it changes much with the k-points.", "By Löwdin's projections, Ga1's p orbital along the axis of Vzz holds 0.87 electrons, and the two across it 0.72 each on average; Ga2's p orbital along the axis of Vzz holds 0.86 electrons, and the two across it 0.72 each on average; Ga3's p orbital along the axis of Vzz holds 0.83 electrons, and the two across it 0.80 each on average. These counts move charge from anions to cations, so they compare only between sites with like neighbours, and to about 0.03 electron. In our tests an imbalance of under 0.2 electron followed the gradient poorly.", "The gradient at Pd1 is what is left of large parts that cancel. In our repeats of gradients over 0.3 × 10²¹ V/m² that passed our other checks, our DFT code's and VASP's sizes differed by over a quarter at 3 of 36 sites of Pd and 12 of 55 of Pt.", "At Y, Rh and Pd1, a coarser mesh of k-points may change the gradient by up to a quarter, or by 0.04 × 10²¹ V/m² where it is small.", "Where the asymmetry is near 1, Vzz's sign and axis say little."]}, "run_times": {"this_property": ["Our DFT code, r²SCAN single point with electric field gradients (10 atoms, 2,250 k-points): 32 s on 16 vCPUs (AMD EPYC).", "Our DFT code, r²SCAN single point with electric field gradients (10 atoms, 1,014 k-points): 36 s on 4 vCPUs (AMD EPYC).", "Our DFT code, r²SCAN single point (10 atoms, 486 k-points): 39 s on 4 vCPUs (AMD EPYC).", "Together these used 14 vCPU-minutes."]}}